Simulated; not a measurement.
{"formula": "PtP2", "space_group": "Pa-3", "property": "relaxed structure and formation energy", "method": {"name": "r²SCAN", "program": "dft", "known_error": "On compounds other than oxides and halides in our tests, it missed measured formation enthalpies by 0.06 eV per atom and volumes by 1.6% on average. Its competing phases and elements may have used any of our builds. Put on one zero, their energies agreed within 0.13 meV per atom in nine of ten, but about one magnetic run in fifty ended in another state."}, "notes": ["A learned potential took the relaxation's first steps, and DFT finished it. No distortion of lower symmetry was looked for, except any that an order of spins or orbitals brings, so the crystal may be unstable against one.", "The values with spin–orbit coupling rest on a further run, with no atom moved. All the others leave it out.", "The hull is built from a list of measured and predicted phases of these elements, in the same method. Most of those were relaxed by a learned potential and then loosely by DFT, which in a few left the potential's cell as it was.", "In our tests the cohesive energies of 22 transition metals missed by 0.4 eV per atom on average, and a compound carries its elements' errors in proportion.", "The formation energy is relative to fcc Pt and black P (measured enthalpies usually start from red P or else from white P, which lies higher).", "The gap in r²SCAN is typically 20 to 30% too narrow, by our tests."], "values": {"formation_energy_eV_per_atom": -0.794, "energy_above_hull_meV_per_atom": 0, "cohesive_energy_eV_per_atom": 4.94, "band_gap_eV": 1.32, "gap_is_direct": false, "least_direct_gap_eV": 1.74, "density_g_per_cm3": 9.1, "volume_Å3_per_atom": 15.64, "magnetic_order": "none", "formation_energy_with_spin_orbit_eV_per_atom": -0.793, "band_gap_with_spin_orbit_eV": 1.32, "least_direct_gap_with_spin_orbit_eV": 1.77, "dimensions_of_bonding": 3, "is_polar": false, "nearest_neighbours_Å": {"P–P": 2.18, "Pt–P": 2.4}, "neighbours": {"Pt": "6 P at 2.40 Å [PtP₆ octahedron, angles 86 to 94°]", "P": "1 P at 2.18 Å and 3 Pt at 2.40 Å"}, "lowest_mixture_of_other_formulas": [{"formula": "PtP3", "space_group": "Im-3", "share_of_atoms": 0.821, "formation_energy_eV_per_atom": -0.441, "structure_is_by_analogy": true}, {"formula": "Pt5P2", "space_group": "C2/c", "share_of_atoms": 0.179, "formation_energy_eV_per_atom": -0.445, "structure_is_from": "the Materials Project"}], "energy_above_that_mixture_meV_per_atom": -352}, "measured": ["Measured at an unlisted temperature: a = 5.696 Å (Acta Chemica Scandinavica, 1967; COD 9015002). The relaxed volume is 1.5% larger. In the measured cell, the relaxed fractional coordinates put every atom within 0.04 Å of its measured place. One P atom's nearest P in the measured crystal lies at 2.09 Å, and in the relaxed one those two lie 2.18 Å apart. Either the calculation or the measurement may be at fault, since published coordinates are often much less sure than the cell.", "Measured: density 9.01 g/cm³ (298 K).", "Measured: density 9.25 g/cm³ (pyrite).", "Measured: density 9.01 g/cm³.", "Measured: volume 15.40 Å³/atom (diffraction)."], "structure": {"cell": {"a": 5.725}, "sites": [["Pt", "4a", 0, 0, 0], ["P", "8c", 0.39, 0.39, 0.39]], "relaxed_in": "r²SCAN", "before_relaxation": {"source": "a measured one from the Crystallography Open Database", "space_group": "Pa-3", "cell": {"a": 5.696}, "sites": [["Pt", "4a", 0, 0, 0], ["P", "8c", 0.394, 0.394, 0.394]]}}, "notes_on_the_results": {"notes": ["Through its 6 P, Pt shares corners with 12 Pt (Pt–P–Pt 115°).", "Learned potentials relaxed some other structures of this formula and put them higher, and DFT didn't calculate them, so one may still be lower. The nearest are in space groups Pbca and C2/c, and are estimated to lie about 30 and 125 meV per atom higher.", "The relaxed crystal is itself among the listed phases, one from the Materials Project, and the Materials Project or the COD lists a sample in its space group.", "No moments survive from a start with parallel spins.", "The band gap is indirect, from a point near k = (0.39, 0, 0.38) to R. The least direct gap lies at a point near k = (0.4, 0, 0.36). Here k is in the reciprocal axes of the conventional cell."]}, "run_times": {"relaxation_and_ground_state": ["r²SCAN single point, 3 runs (12 atoms): from 5 s (250 k-points) to 6 s (54 k-points, spin-polarised) on 4 vCPUs (AMD EPYC), summing to 16 s.", "r²SCAN relaxation (12 atoms, 54 k-points, 5 steps): 5 s on 4 vCPUs (AMD EPYC).", "r²SCAN single point with band energies, 3 runs (12 atoms, 54 k-points): from 6 s (bands at 13 k-points) to 9 s (bands at 32 k-points) on 4 vCPUs (AMD EPYC), summing to 23 s.", "r²SCAN+SOC single point with band energies, 2 runs (12 atoms, 32 k-points, bands at 12 k-points): 13 to 14 s each on 4 vCPUs (AMD EPYC).", "Together these used 4.7 vCPU-minutes."]}}